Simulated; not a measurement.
{"material": "Cu(111) on RuO₂(100) (rutile structure)", "family": "metal films on metallic oxides", "design": {"metal": "Cu(111)", "substrate": "RuO2(100)"}, "interface": "Cu(111) on RuO₂(100) (rutile structure)", "metal_structure": "fcc", "model": "A clean film on a clean face, at 0 K. It is strained to a common cell with at least six of its atoms to a layer, and never to a smaller one or a multiple of that, even where the two lattices match, so it usually meets the face at many different sites. The work of adhesion is the work to part them, or twice the metal's surface energy if that is less. The contact angle follows from it by the Young–Dupré equation.", "method": "r²SCAN+rVV10 with PAW at 450 eV, in the DFT code. The learned potential PET-MAD searched for the face's reconstruction and the film's placing, and DFT relaxed the lowest that it found, with the ceramic's lower half held and the film's outer layers rigid. There is no dipole correction. Each material's crystal and surface energy, and an insulator's band edges, were calculated once beforehand, and aren't among this design's timed runs.", "check_against_measurements": {"summary": "No measurement of wetting was found for these crystals, so the values are unchecked. On insulating oxides and halides, the same method's changes were 0.73 J/m² off, against 0.84 for predicting none.", "properties": {}}, "caution": "Some of these results are doubtful; see the notes after them.", "work_of_adhesion_J_per_m2": 1.92, "work_to_part_J_per_m2": 1.92, "work_to_part_before_sides_relax_J_per_m2": 2.69, "work_to_part_by_PET_MAD_J_per_m2": 1.52, "given_back_as_sides_relax_J_per_m2": {"film": 0.07, "ceramic": 0.7}, "contact_angle_degrees": 88, "metal_surface_energy_J_per_m2": 1.85, "ceramic_surface_energy_mean_of_both_faces_J_per_m2": 2.04, "first_layer_above_highest_ceramic_atom_angstrom": 1.45, "first_layer_to_nearest_ceramic_atom": {"Cu–O": {"least_angstrom": 1.95, "mean_angstrom": 2.08, "film_atoms": 10, "film_atoms_near_the_least": 8, "near_means_within_angstrom": 0.35}, "Cu–Ru": {"least_angstrom": 2.55, "mean_angstrom": 2.99, "film_atoms": 10, "film_atoms_near_the_least": 5, "near_means_within_angstrom": 0.35}}, "in_the_top_angstrom_of_a_cell_of_the_bare_face": "1 O and 1 Ru", "area_angstrom2": 55.5, "film_principal_strains": [0.0243, -0.0139], "angle_as_laid_between_film_shortest_in_plane_bond_and_face_shortest_repeat_degrees": 0.0, "k_mesh": [6, 2, 1], "crystals": ["RuO₂ is indexed in P42/mnm, with a = 4.467 Å, c = 3.104 Å, as DFT relaxed it. It started from the Crystallography Open Database's entry 9007541, which PET-MAD relaxed first."], "structure_relaxed_by_PET_MAD": {"cell_angstrom": [[-4.467, 0.0, 0.0], [0.0, -12.415, 0.0], [0.0, 0.0, 27.249]], "elements": ["O", "O", "O", "O", "Ru", "Ru", "Ru", "Ru", "O", "O", "O", "O", "O", "O", "O", "O", "Ru", "Ru", "Ru", "Ru", "O", "O", "O", "O", "O", "O", "O", "O", "Ru", "Ru", "Ru", "Ru", "O", "O", "O", "O", "O", "O", "O", "O", "Ru", "Ru", "Ru", "Ru", "O", "O", "O", "O", "Cu", "Cu", "Cu", "Cu", "Cu", "Cu", "Cu", "Cu", "Cu", "Cu", "Cu", "Cu", "Cu", "Cu", "Cu", "Cu", "Cu", "Cu", "Cu", "Cu", "Cu", "Cu", "Cu", "Cu", "Cu", "Cu", "Cu", "Cu", "Cu", "Cu", "Cu", "Cu", "Cu", "Cu", "Cu", "Cu", "Cu", "Cu", "Cu", "Cu"], "positions_angstrom": [[-2.852, -9.31, 5.5], [-2.852, -6.206, 5.5], [-2.852, -3.102, 5.5], [-2.852, -12.414, 5.5], [-2.308, -7.758, 6.453], [-2.308, -4.654, 6.453], [-2.308, -1.551, 6.453], [-2.308, -10.862, 6.453], [-1.327, -9.311, 7.292], [-1.327, -6.207, 7.292], [-1.327, -3.103, 7.292], [-1.327, -12.415, 7.292], [-3.598, -7.759, 7.823], [-3.598, -4.655, 7.823], [-3.598, -1.552, 7.823], [-3.598, -10.863, 7.823], [0.0, -9.311, 8.686], [0.0, -6.207, 8.686], [0.0, -3.104, 8.686], [0.0, -12.415, 8.686], [-0.869, -7.76, 9.564], [-0.869, -4.656, 9.564], [-0.869, -1.552, 9.564], [-0.869, -10.863, 9.564], [-3.12, -9.313, 10.089], [-3.116, -6.206, 10.091], [-3.112, -3.104, 10.093], [-3.116, -0.003, 10.093], [-2.238, -7.762, 10.959], [-2.22, -4.656, 10.958], [-2.218, -1.552, 10.959], [-2.237, -10.862, 10.961], [-1.379, -9.311, 11.803], [-1.365, -6.204, 11.807], [-1.351, -3.103, 11.833], [-1.364, -12.419, 11.812], [-3.597, -7.782, 12.388], [-3.555, -4.674, 12.379], [-3.55, -1.542, 12.382], [-3.595, -10.842, 12.39], [-0.069, -9.312, 13.19], [-0.026, -6.228, 13.154], [0.029, -3.11, 13.144], [-0.018, -12.402, 13.153], [-1.08, -7.718, 14.041], [-0.897, -4.642, 14.114], [-0.877, -1.57, 14.133], [-1.065, -10.91, 14.043], [-6.743, -9.281, 15.613], [-4.42, -8.044, 15.601], [-6.714, -11.721, 15.493], [-4.421, -10.523, 15.608], [-6.69, -14.238, 15.534], [-4.373, -13.019, 15.66], [-6.69, -16.745, 15.527], [-4.35, -15.486, 15.716], [-6.714, -19.261, 15.498], [-4.376, -17.96, 15.648], [-3.654, -9.28, 17.64], [-5.879, -8.038, 17.651], [-3.626, -11.762, 17.624], [-5.88, -10.522, 17.651], [-3.616, -14.242, 17.671], [-5.884, -12.995, 17.634], [-3.617, -16.735, 17.666], [-5.887, -15.489, 17.644], [-3.629, -19.213, 17.621], [-5.884, -17.981, 17.632], [-5.089, -9.277, 19.693], [-2.855, -8.036, 19.693], [-5.089, -11.76, 19.693], [-2.855, -10.519, 19.693], [-5.089, -14.243, 19.693], [-2.855, -13.002, 19.693], [-5.089, -16.726, 19.693], [-2.855, -15.485, 19.693], [-5.089, -19.209, 19.693], [-2.855, -17.968, 19.693], [-6.578, -9.277, 21.749], [-4.344, -8.036, 21.749], [-6.578, -11.76, 21.749], [-4.344, -10.519, 21.749], [-6.578, -14.243, 21.749], [-4.344, -13.002, 21.749], [-6.578, -16.726, 21.749], [-4.344, -15.485, 21.749], [-6.578, -19.209, 21.749], [-4.344, -17.968, 21.749]]}, "structure_relaxed_by_DFT": {"cell_angstrom": [[-4.467, 0.0, 0.0], [0.0, -12.415, 0.0], [0.0, 0.0, 27.249]], "elements": ["O", "O", "O", "O", "Ru", "Ru", "Ru", "Ru", "O", "O", "O", "O", "O", "O", "O", "O", "Ru", "Ru", "Ru", "Ru", "O", "O", "O", "O", "O", "O", "O", "O", "Ru", "Ru", "Ru", "Ru", "O", "O", "O", "O", "O", "O", "O", "O", "Ru", "Ru", "Ru", "Ru", "O", "O", "O", "O", "Cu", "Cu", "Cu", "Cu", "Cu", "Cu", "Cu", "Cu", "Cu", "Cu", "Cu", "Cu", "Cu", "Cu", "Cu", "Cu", "Cu", "Cu", "Cu", "Cu", "Cu", "Cu", "Cu", "Cu", "Cu", "Cu", "Cu", "Cu", "Cu", "Cu", "Cu", "Cu", "Cu", "Cu", "Cu", "Cu", "Cu", "Cu", "Cu", "Cu"], "positions_angstrom": [[-2.852, -9.31, 5.5], [-2.852, -6.206, 5.5], [-2.852, -3.102, 5.5], [-2.852, -12.414, 5.5], [-2.308, -7.758, 6.453], [-2.308, -4.654, 6.453], [-2.308, -1.551, 6.453], [-2.308, -10.862, 6.453], [-1.327, -9.311, 7.292], [-1.327, -6.207, 7.292], [-1.327, -3.103, 7.292], [-1.327, -12.415, 7.292], [-3.598, -7.759, 7.823], [-3.598, -4.655, 7.823], [-3.598, -1.552, 7.823], [-3.598, -10.863, 7.823], [0.0, -9.311, 8.686], [0.0, -6.207, 8.686], [0.0, -3.104, 8.686], [0.0, -12.415, 8.686], [-0.869, -7.76, 9.564], [-0.869, -4.656, 9.564], [-0.869, -1.552, 9.564], [-0.869, -10.863, 9.564], [-3.124, -9.312, 10.07], [-3.122, -6.203, 10.078], [-3.119, -3.104, 10.087], [-3.122, -0.005, 10.08], [-2.247, -7.761, 10.944], [-2.229, -4.657, 10.954], [-2.227, -1.552, 10.954], [-2.246, -10.861, 10.946], [-1.368, -9.311, 11.759], [-1.357, -6.212, 11.77], [-1.349, -3.104, 11.805], [-1.356, -12.412, 11.775], [-3.584, -7.782, 12.35], [-3.544, -4.68, 12.365], [-3.539, -1.534, 12.366], [-3.584, -10.836, 12.353], [-0.066, -9.307, 13.138], [-0.024, -6.238, 13.127], [0.032, -3.108, 13.128], [-0.016, -12.388, 13.125], [-1.107, -7.737, 14.015], [-0.89, -4.662, 14.067], [-0.866, -1.549, 14.088], [-1.082, -10.884, 14.012], [-6.734, -9.274, 15.537], [-4.415, -8.026, 15.551], [-6.709, -11.726, 15.438], [-4.412, -10.53, 15.555], [-6.663, -14.235, 15.492], [-4.354, -13.024, 15.615], [-6.665, -16.736, 15.482], [-4.322, -15.482, 15.679], [-6.715, -19.243, 15.437], [-4.36, -17.942, 15.605], [-3.642, -9.278, 17.571], [-5.869, -8.037, 17.584], [-3.612, -11.763, 17.568], [-5.869, -10.518, 17.583], [-3.6, -14.24, 17.62], [-5.867, -12.99, 17.573], [-3.601, -16.731, 17.615], [-5.868, -15.487, 17.584], [-3.614, -19.208, 17.564], [-5.867, -17.982, 17.571], [-5.073, -9.279, 19.627], [-2.839, -8.038, 19.627], [-5.073, -11.762, 19.627], [-2.839, -10.52, 19.627], [-5.073, -14.245, 19.627], [-2.839, -13.004, 19.627], [-5.073, -16.728, 19.627], [-2.839, -15.487, 19.627], [-5.073, -19.211, 19.627], [-2.839, -17.97, 19.627], [-6.562, -9.279, 21.683], [-4.328, -8.038, 21.683], [-6.562, -11.762, 21.683], [-4.328, -10.52, 21.683], [-6.562, -14.245, 21.683], [-4.328, -13.004, 21.683], [-6.562, -16.728, 21.683], [-4.328, -15.487, 21.683], [-6.562, -19.211, 21.683], [-4.328, -17.97, 21.683]]}, "notes_on_the_results": {"known_limit": "There is no Hubbard U, and no spin unless the metal is a magnet, so the oxide's metal ions at the cut face may be poorly described. "}, "run_times": ["search of a film's placings with PET-MAD (88 atoms): 62 s on 16 vCPUs (AMD EPYC).", "r²SCAN+rVV10 relaxation of a slab, 5 runs (40 to 88 atoms): 22 to 478 s each on 16 vCPUs (AMD EPYC, Intel Xeon)."]}